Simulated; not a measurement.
{"material": "amorphous SiO₂/largely crystalline HfO₂ with an oxide layer of 50% B and 50% Sc, at 10.9×10¹⁴ cations/cm²", "family": "thinner and thicker dipole layers between amorphous silica and largely crystalline hafnia", "design": {"dopant": "Sc", "codopant": "B", "share": 50, "cations": 12}, "added_cations_1e14_per_cm2": {"B": 5.44, "Sc": 5.44}, "method": "Learned potentials made this structure. NEP89 quenched the two films, and PET-MAD relaxed them, and then, with every mass set to 25 u, melted the middle of the stack at 5000 K, held it at 3200 K for 4.5 ps, cooled it to 1400 K in 9 ps and then to 100 K, and relaxed it. r²SCAN at 500 eV (PAW, Γ point, dipole correction) then relaxed it for up to 12 steps, towards 0.12 eV/Å. Atoms tagged 0 stayed where the potentials put them, and those tagged 2 moved as one body. The undoped stacks' and crystalline oxides' values were calculated beforehand in the DFT code, with the same PAW files. A threshold shift is the vacuum step of a blank, which is the same stack with a layer of HfO₂, less this stack's. The blank's layer has as many cations as this one. What HSE06 adds to the blank is taken from a blank with eight. No cell was tested for whether bonds still join the silica to the hafnia.", "check_against_measurements": "At this dose the method failed its check. With La, Al and Y, mean shifts from the blank were 0.37 V off, where predicting no shift gives 0.29, though the three came out in the measured order. From the stack with no layer, which wasn't the check's zero, they were 0.20 V off. The measured values were interpolated or scaled from other doses, and the other elements and quantities are unchecked at this one. No measured shift was compared for B. Measured with Sc alone, in other stacks: −0.05 V for a whole film of its oxide, with fixed charge taken out (Adachi et al., ECS Transactions 11(4), 157, 2007).", "limits": "There is no silicon channel, gate metal or fixed charge, and the layer was put at the interface by hand. The potentials have no explicit long-range electrostatics. PET-MAD's energies favour large dipoles more than r²SCAN's do, so it probably exaggerates differences between layers. The slab's free faces can set its gap. The melt's height is fixed by an assumed volume for each oxide, which the added thickness mostly repeats.", "note": "This is one small glass. Its step scatters from glass to glass by 0.6 to 1.2 V, depending on the layer, so only the mean of many is a prediction. A state's shares are as the DFT code divides it among the atoms, and another division would give other shares.", "zero_of_the_shifts": "The blank only adds HfO₂ to HfO₂, which should shift nothing, yet its vacuum step lies 0.41 ± 0.05 V from that of the stack with no layer, for an unknown cause. So the zero of these shifts is unsure by about that much, and those from the blank were mostly more negative than the measured ones. This layer's mean shift is negative from the blank and positive from the stack with no layer, so the calculation doesn't show which way it moves a threshold.", "threshold_shift_of_all_cells_V": {"mean": -0.246, "standard_error": 0.081, "cells": 127, "mean_from_the_stack_with_no_layer": 0.161}, "r2SCAN": {"vacuum_step_hafnia_less_silica_eV": -0.073, "slab_gap_eV": 4.148, "highest_filled_state_shares": {"O": 0.94, "Si": 0.0, "Hf": 0.05, "B": 0.0, "Sc": 0.0}, "lowest_empty_state_shares": {"O": 0.3, "Si": 0.05, "Hf": 0.04, "B": 0.01, "Sc": 0.61}, "threshold_shift_V": -1.804, "largest_force_left_eV_per_angstrom": 0.1, "dopants": {"B": {"effective_coordination_number": 2.97, "oxygen_bond_angstrom": 1.372, "share_of_its_oxygens_on_Si": 0.29, "share_of_its_oxygens_on_Hf": 0.35}, "Sc": {"effective_coordination_number": 4.85, "oxygen_bond_angstrom": 2.07, "share_of_its_oxygens_on_Si": 0.27, "share_of_its_oxygens_on_Hf": 0.65}}, "Si_O_Si_bridges": 41, "oxygens_on_one_Si": 14, "O_O_bonds": 0}, "structure_from_the_learned_potentials": {"cell_angstrom": [10.5, 10.5, 30.0], "elements": "O O O O O O Si O O O O Si O Si O O O O O O Si Si O O O Si O O Si Si O O Si O O O Si Si O O O Si O Si O Si O O O O O Si Si Si O O Si Si O Si O Si O Si O O O Si O O O Si O O O Hf O O O Hf Hf Hf O O O Hf Hf O O O O O O O O O O O Hf O O Hf O Hf O Hf O O Hf Hf O O Hf O O Hf Hf Hf O O O O O Hf Hf Hf O O O O O O Hf O O O Hf Hf O O Hf Hf O O O O B O Sc B B O Sc B O Sc O O O O O O O O O O Sc O B B O Sc Sc O", "tags": "100011010110110101000100011010111101001101001011100110001101101100100010121122221211212212122221111112212112212121122112222121111212211211122212111111111111111111111111111111", "positions_angstrom": [[0.457, 6.423, 12.653], [0.661, 9.747, 8.318], [6.392, 0.08, 6.053], [7.056, 6.276, 7.942], [4.524, 3.574, 11.663], [6.516, 4.418, 9.791], [3.548, 4.322, 8.564], [10.251, 3.12, 11.756], [1.014, 5.761, 5.695], [1.991, 9.173, 10.687], [6.264, 8.014, 12.855], [2.032, 4.522, 5.994], [2.975, 7.097, 11.695], [6.314, 8.962, 10.02], [0.21, 8.219, 6.2], [8.844, 2.088, 9.636], [8.786, 9.761, 7.042], [3.992, 5.28, 9.808], [6.623, 9.384, 8.467], [3.448, 2.837, 9.212], [7.683, 5.137, 8.873], [6.883, 6.882, 11.889], [4.848, 4.446, 7.595], [6.923, 8.059, 6.117], [3.56, 4.6, 5.342], [10.318, 6.242, 9.65], [0.766, 10.366, 17.034], [0.083, 6.417, 8.106], [1.531, 10.287, 9.6], [8.781, 2.547, 8.067], [6.92, 7.482, 10.373], [6.211, 5.756, 14.827], [3.374, 8.655, 11.384], [3.607, 9.396, 12.808], [0.452, 0.403, 5.939], [8.1, 4.115, 13.812], [10.4, 6.648, 6.496], [6.131, 1.59, 6.62], [1.144, 5.567, 10.31], [9.003, 9.162, 16.039], [1.228, 3.154, 5.545], [6.87, 4.29, 14.853], [7.602, 1.926, 7.179], [0.953, 1.858, 6.506], [10.112, 7.625, 10.484], [5.069, 4.354, 5.988], [8.889, 5.527, 9.898], [4.726, 8.882, 10.468], [9.393, 8.923, 12.531], [2.431, 1.623, 7.115], [10.278, 2.245, 7.56], [9.859, 1.814, 10.908], [8.244, 10.068, 12.256], [3.51, 1.493, 8.307], [5.62, 2.829, 5.668], [5.017, 1.381, 7.773], [10.277, 9.024, 17.007], [5.224, 4.719, 10.76], [8.871, 6.285, 6.01], [1.845, 5.948, 11.735], [0.65, 0.95, 10.332], [7.275, 6.494, 6.351], [5.808, 5.709, 11.895], [9.744, 7.432, 12.048], [2.263, 4.556, 7.606], [8.531, 4.134, 7.935], [7.209, 9.917, 11.007], [10.399, 9.663, 6.872], [6.222, 5.468, 5.596], [3.064, 0.186, 9.116], [9.843, 1.677, 18.749], [7.186, 9.444, 6.932], [7.746, 9.192, 20.484], [4.138, 10.302, 24.646], [2.322, 9.481, 18.931], [9.408, 8.083, 20.446], [9.374, 2.656, 22.644], [7.634, 7.862, 24.6], [7.64, 10.305, 24.649], [5.885, 3.903, 24.228], [6.032, 2.682, 20.514], [7.636, 1.245, 23.124], [0.593, 9.278, 20.77], [5.637, 1.707, 18.734], [4.135, 2.609, 24.596], [0.653, 0.181, 19.218], [4.14, 6.49, 23.123], [9.387, 0.126, 22.835], [2.266, 1.548, 19.044], [4.134, 5.053, 24.654], [9.389, 6.379, 19.156], [2.38, 2.649, 22.643], [0.64, 5.049, 24.658], [9.382, 7.903, 22.643], [5.889, 0.126, 22.831], [7.624, 1.491, 20.95], [0.42, 3.99, 20.453], [0.84, 7.874, 16.656], [2.192, 2.831, 20.544], [7.688, 6.734, 21.08], [5.636, 4.354, 19.371], [5.889, 9.155, 24.221], [5.883, 2.653, 22.64], [4.224, 5.862, 18.966], [7.635, 5.054, 24.658], [9.251, 2.692, 20.459], [6.13, 8.606, 15.126], [0.63, 2.607, 24.599], [9.384, 3.904, 24.233], [6.074, 8.222, 20.571], [5.888, 5.374, 22.839], [4.124, 1.831, 20.95], [7.637, 6.493, 23.128], [4.105, 6.751, 20.896], [9.798, 9.079, 18.594], [2.391, 9.152, 24.221], [0.641, 6.487, 23.126], [7.257, 10.058, 16.26], [5.718, 3.145, 14.784], [2.396, 7.898, 22.636], [7.629, 2.611, 24.601], [4.144, 7.86, 24.594], [9.388, 5.377, 22.846], [2.412, 8.16, 20.492], [4.137, 1.24, 23.121], [0.792, 5.531, 19.222], [0.757, 6.74, 20.955], [4.225, 10.063, 17.422], [0.561, 1.484, 21.006], [0.645, 7.858, 24.593], [7.624, 4.029, 21.024], [2.388, 5.371, 22.836], [9.388, 9.156, 24.226], [0.49, 4.324, 17.489], [4.429, 7.749, 17.378], [0.638, 10.298, 24.652], [7.538, 5.385, 19.564], [6.091, 2.404, 16.85], [6.097, 6.814, 19.095], [2.385, 0.123, 22.832], [0.636, 1.239, 23.126], [2.386, 3.903, 24.229], [10.488, 3.667, 15.31], [5.89, 7.902, 22.636], [3.918, 2.802, 16.573], [2.238, 4.306, 15.839], [6.562, 8.845, 13.878], [2.43, 4.622, 12.424], [2.46, 9.1, 16.735], [3.442, 4.085, 16.483], [5.042, 8.988, 17.56], [3.323, 8.042, 14.82], [4.813, 6.865, 15.567], [3.301, 9.25, 14.159], [7.445, 3.938, 16.399], [4.047, 1.675, 14.787], [2.803, 4.434, 19.52], [9.032, 0.926, 12.017], [7.355, 9.983, 13.666], [3.179, 2.565, 13.304], [8.408, 6.542, 12.368], [7.901, 1.375, 16.843], [4.161, 5.189, 16.899], [2.345, 6.838, 18.91], [4.384, 9.342, 20.424], [3.01, 10.355, 14.91], [3.969, 0.455, 19.23], [8.525, 3.772, 18.778], [3.386, 3.57, 12.461], [0.934, 4.132, 16.201], [6.377, 9.183, 17.809], [9.935, 4.171, 13.377], [9.26, 2.908, 17.193], [5.698, 0.812, 15.701]]}, "structure_after_r2SCAN": {"cell_angstrom": [10.5, 10.5, 30.0], "elements": "O O O O O O Si O O O O Si O Si O O O O O O Si Si O O O Si O O Si Si O O Si O O O Si Si O O O Si O Si O Si O O O O O Si Si Si O O Si Si O Si O Si O Si O O O Si O O O Si O O O Hf O O O Hf Hf Hf O O O Hf Hf O O O O O O O O O O O Hf O O Hf O Hf O Hf O O Hf Hf O O Hf O O Hf Hf Hf O O O O O Hf Hf Hf O O O O O O Hf O O O Hf Hf O O Hf Hf O O O O B O Sc B B O Sc B O Sc O O O O O O O O O O Sc O B B O Sc Sc O", "tags": "100011010110110101000100011010111101001101001011100110001101101100100010121122221211212212122221111112212112212121122112222121111212211211122212111111111111111111111111111111", "positions_angstrom": [[0.491, 6.533, 12.608], [0.661, 9.747, 8.318], [6.392, 0.08, 6.053], [7.056, 6.276, 7.942], [4.54, 3.641, 11.644], [6.516, 4.438, 9.792], [3.548, 4.322, 8.564], [10.308, 3.223, 11.628], [1.014, 5.761, 5.695], [1.982, 9.155, 10.644], [6.317, 8.167, 12.811], [2.032, 4.522, 5.994], [3.026, 7.143, 11.666], [6.349, 8.996, 10.025], [0.21, 8.219, 6.2], [8.839, 2.089, 9.622], [8.786, 9.761, 7.042], [3.993, 5.314, 9.777], [6.623, 9.384, 8.467], [3.448, 2.837, 9.212], [7.683, 5.137, 8.873], [6.904, 6.96, 11.923], [4.848, 4.446, 7.595], [6.923, 8.059, 6.117], [3.56, 4.6, 5.342], [10.311, 6.265, 9.65], [0.892, 10.644, 16.819], [0.083, 6.417, 8.106], [1.529, 10.297, 9.591], [8.781, 2.547, 8.067], [6.983, 7.541, 10.393], [6.377, 6.055, 14.585], [3.397, 8.7, 11.325], [3.626, 9.517, 12.694], [0.452, 0.403, 5.939], [8.083, 4.181, 13.607], [10.4, 6.648, 6.496], [6.131, 1.59, 6.62], [1.159, 5.633, 10.3], [9.082, 9.5, 15.838], [1.228, 3.154, 5.545], [6.906, 4.538, 14.666], [7.602, 1.926, 7.179], [0.953, 1.858, 6.506], [10.08, 7.667, 10.439], [5.069, 4.354, 5.988], [8.894, 5.528, 9.898], [4.752, 8.9, 10.414], [9.397, 9.01, 12.476], [2.431, 1.623, 7.115], [10.278, 2.245, 7.56], [9.9, 1.876, 10.865], [8.275, 10.179, 12.198], [3.51, 1.493, 8.307], [5.62, 2.829, 5.668], [5.017, 1.381, 7.773], [10.356, 9.346, 16.807], [5.231, 4.787, 10.749], [8.871, 6.285, 6.01], [1.876, 6.019, 11.715], [0.674, 0.984, 10.299], [7.275, 6.494, 6.351], [5.799, 5.813, 11.856], [9.754, 7.518, 12.016], [2.263, 4.556, 7.606], [8.531, 4.134, 7.935], [7.242, 10.012, 10.949], [10.399, 9.663, 6.872], [6.222, 5.468, 5.596], [3.064, 0.186, 9.116], [9.993, 2.014, 18.51], [7.186, 9.444, 6.932], [7.89, 9.543, 20.279], [4.292, 10.666, 24.412], [2.445, 9.791, 18.723], [9.541, 8.425, 20.228], [9.528, 3.02, 22.411], [7.788, 8.226, 24.367], [7.794, 10.669, 24.415], [6.04, 4.267, 23.995], [6.185, 3.016, 20.292], [7.791, 1.609, 22.89], [0.729, 9.616, 20.552], [5.78, 1.975, 18.549], [4.29, 2.973, 24.362], [0.787, 0.514, 19.003], [4.294, 6.854, 22.889], [9.541, 0.49, 22.601], [2.405, 1.86, 18.828], [4.289, 5.417, 24.42], [9.538, 6.715, 18.926], [2.534, 3.013, 22.41], [0.795, 5.413, 24.424], [9.536, 8.267, 22.409], [6.043, 0.49, 22.598], [7.778, 1.844, 20.712], [0.571, 4.326, 20.199], [0.87, 8.14, 16.494], [2.336, 3.161, 20.31], [7.835, 7.084, 20.84], [5.802, 4.641, 19.082], [6.044, 9.519, 23.987], [6.037, 3.017, 22.407], [4.37, 6.177, 18.76], [7.79, 5.418, 24.424], [9.405, 3.036, 20.231], [6.152, 8.841, 15.069], [0.785, 2.971, 24.365], [9.538, 4.268, 23.999], [6.235, 8.56, 20.324], [6.043, 5.738, 22.605], [4.268, 2.17, 20.718], [7.791, 6.857, 22.895], [4.249, 7.069, 20.659], [9.88, 9.435, 18.388], [2.545, 9.516, 23.987], [0.795, 6.851, 22.892], [7.335, 10.371, 16.128], [5.67, 3.489, 14.683], [2.55, 8.262, 22.403], [7.784, 2.975, 24.367], [4.298, 8.224, 24.36], [9.543, 5.741, 22.612], [2.545, 8.478, 20.272], [4.291, 1.604, 22.887], [0.927, 5.871, 18.981], [0.911, 7.076, 20.716], [4.32, 10.332, 17.207], [0.7, 1.827, 20.771], [0.8, 8.222, 24.359], [7.773, 4.38, 20.794], [2.543, 5.735, 22.602], [9.542, 9.52, 23.992], [0.628, 4.649, 17.262], [4.547, 8.017, 17.217], [0.793, 10.662, 24.418], [7.694, 5.716, 19.332], [6.183, 2.734, 16.699], [6.247, 7.113, 18.872], [2.539, 0.487, 22.598], [0.79, 1.603, 22.892], [2.541, 4.267, 23.995], [10.575, 3.94, 15.115], [6.044, 8.266, 22.403], [3.974, 3.039, 16.51], [2.358, 4.519, 15.608], [6.596, 9.026, 13.823], [2.451, 4.692, 12.394], [2.55, 9.28, 16.621], [3.536, 4.324, 16.309], [5.138, 9.269, 17.387], [3.38, 8.162, 14.687], [4.917, 7.076, 15.419], [3.352, 9.376, 14.046], [7.524, 4.237, 16.195], [4.045, 1.828, 14.784], [2.961, 4.756, 19.298], [9.092, 1.022, 11.997], [7.374, 10.165, 13.589], [3.171, 2.612, 13.246], [8.44, 6.609, 12.375], [7.978, 1.682, 16.69], [4.266, 5.442, 16.679], [2.486, 7.167, 18.663], [4.52, 9.656, 20.198], [3.083, 10.477, 14.799], [4.11, 0.773, 19.021], [8.67, 4.099, 18.545], [3.391, 3.628, 12.426], [1.05, 4.408, 15.983], [6.463, 9.489, 17.687], [9.92, 4.315, 13.215], [9.375, 3.206, 16.978], [5.797, 1.12, 15.536]]}, "run_times": ["melt and quench of 2 cells with the learned potential PET-MAD, 64 runs (174 atoms): 3,039 to 5,379 s each on 4 vCPUs (AMD EPYC).", "r²SCAN relaxation, 127 runs (174 atoms): 98 to 826 s each on 16 vCPUs (AMD EPYC, Intel Xeon).", "HSE06 single point, 4 runs (174 atoms): 584 to 919 s each on 16 vCPUs (AMD EPYC, Intel Xeon)."]}